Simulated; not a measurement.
{"formula": "Sr3Cr2O8", "space_group": "P1", "property": "refractive index and optical absorption", "method": {"name": "r²SCAN+U by independent particles, moved to HSE06's gap, without excitons, local fields, phonons or spin–orbit coupling", "program": "dft", "known_error": "We have no test on magnets, and in our tests on 54 other crystals with direct gaps over 1.2 eV, it missed the refractive index measured below the gap by 3% on average."}, "notes": ["HSE06 can hold up moments and open a false gap in a compound that is really a metal, as many with one d electron or a mixed valence are.", "The onsets share the error of HSE06's gap. In our tests on 44 magnetic insulators of 3d metals, HSE06 missed the measured gap, mostly an edge of absorption, by 0.7 eV on average, and was usually too wide.", "Coordinates of k are in the reciprocal axes of the conventional cell.", "The remaining notes are on the crystal's structure and ground state.", "r²SCAN+U can choose the wrong magnetic order, or give one to a crystal that really has none."], "caution": "Some of these results are doubtful; see the notes after them.", "values": {"refractive_index_at_long_wavelengths": 2.03, "electronic_permittivity": 4.1, "refractive_index_at_589_nm": 2.22, "refractive_index_at_589_nm_by_polarisation": {"nearly perpendicular to the ac plane": 2.14, "at 6° from a": 2.24, "nearly perpendicular to the ab plane": 2.28}, "birefringence_at_long_wavelengths": 0.069, "birefringence_at_589_nm": 0.141, "abbe_number": null, "onset_of_direct_absorption_at_1_per_μm_eV": 2.34, "onset_above_band_gap_eV": 0.07, "onset_of_direct_absorption_at_10_per_μm_eV": 2.5, "direct_absorption_at_589_nm_per_μm": 0, "efficiency_of_an_ideal_solar_cell_0.5_μm_thick_by_direct_absorption_percent": 10.6}, "structure": {"cell": {"a": 5.562, "b": 5.563, "c": 7.449, "alpha": 67.98, "beta": 68.14, "gamma": 59.99}, "sites": [["Sr", "1a", 0, 0, 0], ["Sr", "1a", 0.168, 0.2017, 0.3907], ["Sr", "1a", 0.7625, 0.7949, 0.6095], ["Cr", "1a", 0.3717, 0.4036, 0.7832], ["Cr", "1a", 0.5597, 0.5928, 0.217], ["O", "1a", 0.2244, 0.7652, 0.6968], ["O", "1a", 0.2008, 0.715, 0.3129], ["O", "1a", 0.2476, 0.3165, 0.0303], ["O", "1a", 0.2572, 0.2562, 0.6866], ["O", "1a", 0.5976, 0.6768, 0.9698], ["O", "1a", 0.693, 0.7402, 0.2971], ["O", "1a", 0.7315, 0.2824, 0.7018], ["O", "1a", 0.712, 0.2322, 0.3054]], "relaxed_in": "r²SCAN+U (U = 1 eV on Cr)", "starting_structure": "a calculated one from the Alexandria database"}, "ground_state": {"method": "r²SCAN+U", "program": "dft", "energy_above_hull_meV_per_atom": 0, "magnetic_order": "ferromagnetic"}, "notes_on_the_results": {"notes": ["Every transition is moved up by 1.78 eV, which makes the least direct gap 2.34 eV, as in HSE06. The band gap in HSE06 is 2.27 eV, and without phonons nothing is absorbed between the two.", "The transition across r²SCAN+U's least direct gap, at a point near k = (0.38, 0.43, 0.74), is weak: its Kane energy 2|p|²/m is 0.01 eV, as a mean over polarisations. No transition at that point up to 3.0 eV higher has a mean Kane energy of 1 eV.", "The polarisations' onsets lie close together: their spread, from where one reaches 1 per μm to where all do, is 0.03 eV.", "Up to 9 eV, the mean ε₂, smoothed by 0.1 eV, has 5 peaks, of which the lowest in energy and the most prominent are 3.4 at 2.6 eV, 2.1 at 5.1 eV, 2.5 at 6.0 eV and 5.0 at 7.5 eV.", "The mean index rises by 0.6707 from 656 to 486 nm, for an Abbe number of 1.8, which doesn't count, since the crystal absorbs at or near those wavelengths.", "Sunlight (AM1.5G) offers 9.4 mA/cm² above the band gap of 2.27 eV, of which a film 500 nm thick on a mirror, with no reflection at its front, absorbs 5.9 by direct transitions. With only the radiative loss of a perfect absorber with that gap, a film's efficiency would be 10.6%. That is as uncertain as the absorption near the edge.", "The shift exceeds the gap that it corrects, so the strength of the absorption near the edge is uncertain. Where that absorption is strong, the index is uncertain too, even at long wavelengths. In a magnet one shift for all transitions is crude, and those within an ion's own shell, which colour many such crystals, are missing.", "The remaining notes are on the crystal's structure and ground state.", "In our tests on oxides of tetravalent or pentavalent Cr, so narrow a gap in r²SCAN with a U was typically a quarter of HSE06's. So it may be several times too narrow, though the only one that we could set against measurement was too wide."]}, "run_times": {"this_property": ["HSE06 single point with band energies (13 atoms, 48 k-points, bands at 8 k-points, spin-polarised): 73 s on 16 vCPUs (AMD EPYC).", "r²SCAN+U single point with independent-particle optics (13 atoms, 252 k-points, 126-point k-mesh for the optics, 119 bands, k·p interpolation between the k-points, spin-polarised): 90 s on 16 vCPUs (AMD EPYC).", "r²SCAN+U single point with independent-particle optics (13 atoms, 252 k-points, 1 k-point for the optics, 43 empty bands, spin-polarised): 99 s on 16 vCPUs (AMD EPYC).", "Together these used 70 vCPU-minutes."]}}